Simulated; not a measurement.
{"formula": "Zr5CuAl2", "space_group": "Pbam", "property": "magnetic ground state among collinear orders", "method": {"name": "r²SCAN", "program": "dft", "known_error": "On metals with no moment on V to Ni or in an f shell in our tests, it told rightly whether a magnet has a net moment or is an antiferromagnet in 4 of 7, gave moments to 7 of 18 that have no magnetic order, and made weak magnets' moments several times too large. Its competing phases and elements may have used any of our builds. Put on one zero, their energies agreed within 0.13 meV per atom in nine of ten, but about one magnetic run in fifty ended in another state."}, "structure": {"cell": {"a": 5.906, "b": 11.73, "c": 4.59}, "sites": [["Zr", "2a", 0, 0, 0], ["Zr", "4g", 0.0972, 0.2687, 0], ["Zr", "4h", 0.1782, 0.6136, 0.5], ["Cu", "2c", 0, 0.5, 0], ["Al", "4h", 0.165, 0.8647, 0.5]], "relaxed_in": "r²SCAN", "starting_structure": "a calculated one from the Alexandria database"}, "values": {"magnetic_order": "none", "kind_of_order_is_decided_in_this_method": true, "net_moment_μB_per_formula_unit": 0.0}, "ground_state": {"method": "r²SCAN", "program": "dft", "energy_above_hull_meV_per_atom": 83}, "notes_on_the_results": {"notes": ["No lower state came from starting with parallel or opposed spins."]}}